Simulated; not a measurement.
{"formula": "LaNi5Si3", "space_group": "Cmcm", "property": "Bader charges", "method": {"name": "r²SCAN, with Bader's analysis of the density", "program": "our DFT code", "known_error": "In our tests on over 100 crystals, our DFT code's and VASP's mean charges of an element differed by 0.01 e in the median, and by about 0.3 e at most, in perchlorates, where our DFT code's match a calculation with all the electrons."}, "notes": ["Sites are numbered by element in the order of the structure's list, and are given only where an element's atoms differ by 0.05 e or more.", "A Bader charge is not an oxidation state: in a salt it's usually smaller, and in an alloy it also counts how the atoms share the space.", "Our own script averages the atoms' charges, and gives any maximum of the density on a bond between two like atoms of a non-metal or metalloid to those atoms.", "Electrons between the atoms, as in an electride, count as an atom's unless the density has a maximum there."], "structure": {"cell": {"a": 3.697, "b": 11.688, "c": 11.613}, "sites": [["La", "4c", 0, 0.164, 0.25], ["Ni", "4a", 0, 0, 0], ["Ni", "8f", 0, 0.196, 0.5658], ["Ni", "8f", 0, 0.4496, 0.1455], ["Si", "4c", 0, 0.8898, 0.25], ["Si", "8f", 0, 0.3835, 0.5354]], "relaxed_in": "r²SCAN", "starting_structure": "a calculated one from the Alexandria database"}, "values": {"mean_charges_e": {"La": 1.58, "Ni": -0.43, "Si": 0.19}, "charges_of_unlike_sites_e": {"Ni1": -0.3, "Ni2": -0.42, "Ni3": -0.5, "Si1": 0.08, "Si2": 0.24}, "mean_basin_volumes_Å3": {"La": 20.6, "Ni": 12.9, "Si": 13.4}}, "ground_state": {"method": "r²SCAN", "program": "our DFT code", "energy_above_hull_meV_per_atom": 0, "magnetic_order": "none"}, "run_times": {"this_property": ["Our DFT code, r²SCAN single point with Bader charges (18 atoms, 324 k-points): 33 s on 16 vCPUs (AMD EPYC)."]}}